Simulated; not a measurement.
{"formula": "Sc6MnGa5", "space_group": "Immm", "property": "magnetic moments under pressure", "method": {"name": "r²SCAN, from cells of slightly less and more volume with the shape and atoms relaxed, at 0 K", "program": "dft", "known_error": "In our tests of r²SCAN on three strongly magnetic metals, the net moment's fall with pressure was within 12% of the measured one in two of them, but three times too small in YFe₂, and in 29 crystals whose d ln m/d ln V was 1 or more, another meta-GGA found no magnetic order in half, and typically differed by a factor of two in the rest."}, "notes": ["The remaining notes are on the crystal's structure and ground state.", "r²SCAN can give a metal moments that are too large, or that the real one lacks, and can choose the wrong order."], "structure": {"cell": {"a": 4.69, "b": 6.764, "c": 14.182}, "sites": [["Sc", "4g", 0, 0.2553, 0], ["Sc", "8l", 0, 0.2462, 0.3311], ["Mn", "2b", 0, 0.5, 0.5], ["Ga", "2c", 0.5, 0.5, 0], ["Ga", "4i", 0, 0, 0.1564], ["Ga", "4j", 0.5, 0, 0.3329]], "relaxed_in": "r²SCAN", "starting_structure": "a calculated one from the Alexandria database"}, "values": {"log_moment_slope_with_log_volume": 0.72, "hydrostatic_bulk_modulus_GPa": 79.0}, "ground_state": {"method": "r²SCAN", "program": "dft", "energy_above_hull_meV_per_atom": 65, "magnetic_order": "ferromagnetic"}, "notes_on_the_results": {"notes": ["With 2% less and more volume (steps of 0.02 in ln V), and the shape and atoms relaxed, in the same magnetic order, the pressure changes by +1.64 and −1.52 GPa, which is a bulk modulus of 79.0 GPa. Each 1% of volume changes a by 0.33%, b by 0.33% and c by 0.34%.", "The integral of the spin density's size, which is 0.48 μB per atom, changes by −1.43% when squeezed and by +1.43% when stretched, so d ln m/d ln V is 0.72. The net moment changes by −0.087 and +0.074 μB per formula unit."]}, "run_times": {"this_property": ["r²SCAN relaxation in a fixed cell, 6 runs (12 atoms, 432 k-points, spin-polarised): from 34 s (1 step) to 73 s (3 steps) on 16 vCPUs, summing to 5.5 min."]}}